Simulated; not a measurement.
{"formula": "Ca2NiRhSn2", "space_group": "Pmc2_1", "property": "optical response and colour of a metal", "method": {"name": "r²SCAN", "program": "dft", "known_error": "In our tests on 21 metals, its reflectance near 633 nm missed the measured one by 4 percentage points in the median, but by 19 to 28 in copper, TiN and AuAl₂, and in an earlier test by 38 in VN."}, "notes": ["The spectrum is that of independent particles, without local fields or spin–orbit coupling. The free electrons' damping isn't calculated, but taken as 0.1 eV. The transitions between bands are smeared by 0.1 eV, and their lifetimes, which would smooth peaks and dips, are left out.", "A reflectance is a flat surface's at normal incidence, and the colour is that of its mirror reflection in daylight. They and ε are means over polarisations. The film is free-standing and has that mean ε, and the sunlight is AM1.5G. The sphere is far smaller than the wavelength, and a value for a range is a mean over photon energy. The dip is the lowest clear local minimum from 390 to 750 nm, and its place is only rough.", "The lowest plasmon is taken as the first energy at which ε₁ rises through zero with an ε₂ under 2, or under 5 if that zero is sharp. The strongest peak of energy loss can lie far higher. Over 8 eV ε₁ often grazes zero, so the plasmon can be many eV wide, and another zero could have counted. Its energy hasn't been tested against measurement."], "structure": {"cell": {"a": 4.545, "b": 7.647, "c": 7.369}, "sites": [["Ca", "2a", 0, 0.0618, 0], ["Ca", "2b", 0.5, 0.4326, 0.0378], ["Ni", "2a", 0, 0.3491, 0.702], ["Rh", "2b", 0.5, 0.1515, 0.3194], ["Sn", "2a", 0, 0.339, 0.3439], ["Sn", "2b", 0.5, 0.1766, 0.6894]], "relaxed_in": "r²SCAN", "starting_structure": "a calculated one, made by putting other elements into a structure from the Materials Project or the Crystallography Open Database and relaxing it with the learned potential PET-OMat"}, "values": {"unscreened_plasma_energy_of_free_electrons_eV": 3.17, "least_unscreened_plasma_energy_over_polarisations_eV": 2.62, "polarisation_of_plasmon_and_onset": "along a", "lowest_plasmon_eV": 12.58, "interband_onset_eV": null, "reflectance_percent": {"450 nm": 48, "550 nm": 41, "633 nm": 52, "650 nm": 54}, "permittivity_at_633_nm": {"ε1": -3.1, "ε2": 10}, "dip_in_reflectance": {"wavelength_nm": 560, "reflectance_percent": 41}, "interband_ε2": {"0.5 eV": 87, "0.75 eV": 44, "1 eV": 30, "1.25 eV": 22, "1.5 eV": 16, "2 eV": 9.6, "3 eV": 8.3, "5 eV": 6.1}, "plasmonic_quality_−ε1/ε2_at_633_nm": 0.31, "colour_CIELAB": {"L*": 72, "a*": 6, "b*": -4, "C*": 7}, "sunlight_absorbed_by_an_opaque_piece_percent": 42, "daylight_through_a_10_nm_film_percent": 39, "width_of_hyperbolic_range_eV": 0.0, "absorption_of_a_small_sphere_in_water_um2_per_um3": {"400 to 700 nm": 24, "700 to 1350 nm": 6.8}, "mean_interband_ε2_from_800_to_2500_nm": 35}, "ground_state": {"method": "r²SCAN", "program": "dft", "energy_above_hull_meV_per_atom": 13, "magnetic_order": "none"}, "notes_on_the_results": {"notes": ["The free electrons' plasma energy is 3.17 eV (4.0 along a, 2.7 along b and 2.6 along c). The plasmon is given for light polarised along a, where the crystal conducts best. That polarisation's ε₁ first rises through zero at 2.16 eV, but with an ε₂ of 7.7 that is too damped to count as a plasmon. The lowest zero that is sharp, or has little loss, is the plasmon at 12.58 eV.", "Up to 8 eV, the mean ε₂ of the transitions between bands has a local peak of 13 at 2.5 eV. For light polarised along a, the ε₂ of the transitions between bands is already over 1 at 0.3 eV, the lowest energy that is looked at, so no onset is given. A clear window, in which it stays under 1 just above the plasmon, is looked for only where the plasmon lies under 5 eV.", "At 633 nm, depending on the polarisation, it reflects 55% along a, 54% along b and 48% along c, a contrast of 8 points by the unrounded values.", "Between 0.5 and 5 eV, a small sphere of it in water absorbs with its most prominent peak at 2.04 eV, where its cross-section for each volume is 24 μm² per μm³ and ε is −2.8 + 6.9i for the polarisation that absorbs most. By 5 eV that cross-section has risen further, to 74. The sphere's plasmon needs ε₁ near −3.5 and a small ε₂.", "From 3.08 eV to 4.71 eV, ε₁ is negative for one polarisation and positive for another, and that is the widest of several such stretches. But to count as hyperbolic it has to be larger in size than ε₂ in both, and no such range is 0.05 eV wide. Within that stretch it comes nearest at 3.92 eV, where ε is −0.06 + 7.4i along a, −1.4 + 6.7i along b and 1.6 + 6.5i along c."]}, "run_times": {"this_property": ["r²SCAN single point with independent-particle optics (12 atoms, 224 k-points, 112-point k-mesh for the optics, 198 bands, k·p interpolation between the k-points): 3.3 min on 4 vCPUs (AMD EPYC)."]}}